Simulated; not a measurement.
{"formula": "RbNaMg2Br6", "space_group": "C2/c", "property": "relaxed structure and formation energy", "method": {"name": "r²SCAN+rVV10", "program": "dft"}, "notes": ["A learned potential took the relaxation's first steps, and DFT finished it. No distortion of lower symmetry was looked for, except any that an order of spins or orbitals brings, so the crystal may be unstable against one.", "The hull is built from a list of measured and predicted phases of these elements, in the same method. Most of those were relaxed by a learned potential and then loosely by DFT, which in a few left the potential's cell as it was.", "A label such as Br1 counts that element's sites, in the structure's order.", "The formation energy is relative to bcc Rb, bcc Na, hcp Mg and solid Br₂.", "Our list of phases has no other structure of this formula, so none was compared.", "The gap of a halide in r²SCAN+rVV10 is typically 25 to 35% too narrow, by our tests."], "structure": {"cell": {"a": 13.782, "b": 13.962, "c": 7.179, "beta": 97.31}, "sites": [["Rb", "4e", 0, 0.0963, 0.25], ["Na", "4e", 0, 0.7204, 0.25], ["Mg", "8f", 0.1933, 0.4165, 0.2847], ["Br", "8f", 0.118, 0.2819, 0.1041], ["Br", "8f", 0.127, 0.1049, 0.6804], ["Br", "8f", 0.142, 0.4274, 0.6141]], "relaxed_in": "r²SCAN+rVV10", "before_relaxation": {"source": "a calculated one from the Alexandria database", "space_group": "C2/c", "cell": {"a": 14.266, "b": 14.401, "c": 7.391, "beta": 99.15}, "sites": [["Rb", "4e", 0, 0.1005, 0.25], ["Na", "4e", 0, 0.718, 0.25], ["Mg", "8f", 0.1989, 0.4178, 0.2758], ["Br", "8f", 0.1164, 0.2858, 0.1054], ["Br", "8f", 0.1251, 0.1029, 0.6846], ["Br", "8f", 0.1496, 0.4312, 0.5972]]}}, "values": {"formation_energy_eV_per_atom": -1.701, "energy_above_hull_meV_per_atom": 96, "cohesive_energy_eV_per_atom": 3.15, "band_gap_eV": 4.32, "gap_is_direct": false, "least_direct_gap_eV": 4.34, "density_g_per_cm3": 3.09, "volume_Å3_per_atom": 34.26, "magnetic_order": "none", "dimensions_of_bonding": 3, "is_polar": false, "nearest_neighbours_Å": {"Mg–Br": 2.44, "Na–Br": 2.84, "Rb–Br": 3.3}, "neighbours": {"Rb": "6 Br (2 at 3.30, 2 at 3.35 and 2 at 3.38 Å) [RbBr₆ octahedron, angles 68 to 109°]", "Na": "6 Br (2 at 2.84, 2 at 3.08 and 2 at 3.09 Å) [NaBr₆ octahedron, angles 75 to 98°]", "Mg": "4 Br (1 at 2.44, 1 at 2.47 and 2 at 2.56 Å) [MgBr₄ tetrahedron]", "Br1": "1 Mg at 2.44 Å, 1 Na at 2.84 Å and 1 Rb at 3.30 Å", "Br2": "1 Mg at 2.47 Å, 1 Na at 3.08 Å and 2 Rb at 3.35 and 3.38 Å", "Br3": "2 Mg at 2.56 Å (114° apart) and 1 Na at 3.09 Å"}, "lowest_mixture_of_other_formulas": [{"formula": "RbMgBr3", "space_group": "P6_3/mmc", "share_of_atoms": 0.5, "formation_energy_eV_per_atom": -1.848, "structure_is_by_analogy": true}, {"formula": "MgBr2", "space_group": "P-3m1", "share_of_atoms": 0.3, "formation_energy_eV_per_atom": -1.71, "structure_is_from": "the Materials Project"}, {"formula": "NaBr", "space_group": "Fm-3m", "share_of_atoms": 0.2, "formation_energy_eV_per_atom": -1.8, "structure_is_from": "the Materials Project"}], "energy_above_that_mixture_meV_per_atom": 96}, "notes_on_the_results": {"notes": ["Through its 6 Br, Na shares corners with 8 Mg. Through its 4 Br, Mg shares corners with 4 Na and 2 Mg (Mg–Br–Mg 114°). That count leaves out Rb.", "No moments survive from a start with parallel spins.", "The band gap is indirect, from the zone-boundary point k = (0, 1, 0) to Γ. The least direct gap lies at Γ. Here k is in the reciprocal axes of the conventional cell."], "on_the_method": {"known_error": "On compounds with a large volume per atom in our tests, it missed measured formation enthalpies by 0.06 eV per atom and volumes by 1.7% on average. Its competing phases and elements may have used any of our builds. Put on one zero, their energies agreed within 0.13 meV per atom in nine of ten, but about one magnetic run in fifty ended in another state."}}, "run_times": {"relaxation_and_ground_state": ["The learned potential PET-MAD, first guess at the structure, which DFT may not use (20 atoms): 19 s on 4 vCPUs (AMD EPYC).", "r²SCAN+rVV10 single point, 2 runs (20 atoms): 8 s (16 k-points, spin-polarised) and 15 s (75 k-points) on 16 vCPUs (Intel Xeon).", "r²SCAN+rVV10 relaxation (20 atoms, 16 k-points, 7 steps): 22 s on 16 vCPUs (Intel Xeon).", "r²SCAN+rVV10 single point with band energies, 2 runs (20 atoms, 16 k-points): 18 s (bands at 60 k-points) and 20 s (bands at 30 k-points) on 16 vCPUs (Intel Xeon).", "Together these used 23 vCPU-minutes."]}}